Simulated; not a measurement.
{"formula": "Sc4In2O9", "space_group": "P-3c1", "property": "point defect", "of": {"defect": "O vacancy", "site": ["O", "6f", 0.3069, 0, 0.25]}, "method": {"name": "r²SCAN supercell at one k-point, searched from several starting structures in PBEsol, corrected for its size, and set against HSE06's band edges", "program": "VASP 6.6.1, with our DFT code for the band edges and the permittivity, and pydefect 0.10.1 for the correction", "known_error": "Seven anion vacancies' levels were 0.6 eV from measured ones on average; formation energies were 0.5 eV off for Schottky and Frenkel pairs, nearly all in halides, and a like calculation of neutral oxygen vacancies was 0.8 eV off."}, "notes": ["Charges from +2 to −2 were calculated, in a supercell of 120 atoms whose images lie 10.8 Å apart. There, at one mean-value k-point, away from Γ, VASP relaxed twelve defect structures with PBEsol, and then, with r²SCAN, the best at each charge that the defect held. A relaxation stops, often at its first step in the second functional, once it is predicted to gain under 4 meV more in the first or 8 meV in the second, and that gain is counted. One that runs out of steps may have up to 50 meV left. The size correction (after Kumagai and Oba) uses a static permittivity of 15.8 to 17.3 by axis. Of two sites it is on the one that is lowest at a charge of +2, by 0.12 eV in PBEsol. Its other charges were started only there, and on another site its levels may differ.", "The remaining notes are on the crystal's structure and ground state.", "The gap in r²SCAN is typically 20 to 30% too narrow, by our tests."], "caution": "Some of these results are doubtful; see the notes after them.", "structure": {"cell": {"a": 5.382, "c": 14.412}, "sites": [["Sc", "4d", "1/3", "2/3", 0.022], ["Sc", "4d", "1/3", "2/3", 0.3116], ["In", "4c", 0, 0, 0.1426], ["O", "6f", 0.3069, 0, 0.25], ["O", "12g", 0.0339, 0.3764, 0.9177]], "relaxed_in": "r²SCAN", "starting_structure": "a calculated one from the Alexandria database"}, "values": {"host_band_gap_eV": 5.43, "stable_charges": [2, 1, 0, -1, -2], "transition_levels": [{"charges": "+2/+1", "above_valence_band_eV": 3.07, "below_conduction_band_eV": 2.35}, {"charges": "+1/0", "above_valence_band_eV": 3.36, "below_conduction_band_eV": 2.06}, {"charges": "0/-1", "above_valence_band_eV": 4.97, "below_conduction_band_eV": 0.46}, {"charges": "-1/-2", "above_valence_band_eV": 4.98, "below_conduction_band_eV": 0.44}], "formation_energy_with_fermi_level_at_valence_band_top_eV": {"+2": -3.64, "+1": -0.57, "0": 2.8, "-1": 7.76, "-2": 12.75}, "formation_energy_with_fermi_level_in_mid_gap_eV": 1.79, "growth_for_these_energies": {"favours_the_defect": "most", "chemical_potentials_from_elements_at_0_K_eV": {"O": -3.07}, "in_equilibrium_with": ["the phases into which the crystal would decompose, in its place", "solid In₂O₃ from the Materials Project", "solid InO from Alexandria"]}, "opposite_growth": {"chemical_potentials_from_elements_at_0_K_eV": {"O": -1.1}, "in_equilibrium_with": ["the phases into which the crystal would decompose, in its place", "O₂ gas at 1000 K and 1 bar"], "adds_to_formation_energy_eV": 1.97}, "unpaired_electrons": {"+2": 0, "+1": 1, "0": 0, "-1": 1, "-2": 0}, "capture_of_a_carrier": {"charge_before": 1, "captures": "hole", "zero_phonon_line_eV": 3.07, "relaxation_energy_eV": 1.07, "mean_phonon_energy_meV": 52, "huang_rhys_factor": 20.5, "classical_barrier_to_nonradiative_capture_eV": 0.93, "emission_peak_if_radiative_eV": 2.0, "emission_width_at_300_K_eV": 0.64}}, "ground_state": {"method": "r²SCAN", "program": "our DFT code", "energy_above_hull_meV_per_atom": 45, "magnetic_order": "none"}, "notes_on_the_results": {"notes": ["Aligned by the mean electrostatic potential, HSE06's valence-band top lies 0.68 eV below r²SCAN's, and its conduction-band bottom 0.30 eV above r²SCAN's, whose gap is 4.44 eV with the supercell's settings. Unless it is said below, a deep level stays put while those edges move, so its depth changes by that edge's shift.", "At a charge of +2, its 2 nearest Sc (at first 2.07 Å away) move about 0.3 Å outwards, and its 2 nearest In (at first 2.26 Å away) move about 0.15 Å outwards. At a charge of +1, with one unpaired electron, its 2 nearest Sc (at first 2.07 Å away) move about 0.15 Å outwards, and its 2 nearest In (at first 2.26 Å away) move by under 0.05 Å on average. At a charge of 0, its 2 nearest Sc (at first 2.07 Å away) move about 0.1 Å outwards, and its 2 nearest In (at first 2.26 Å away) move about 0.15 Å inwards. At a charge of −1, with one unpaired electron and 59% of the atoms' spin on two In and two Sc, its 2 nearest Sc (at first 2.07 Å away) move about 0.05 Å outwards, and its 2 nearest In (at first 2.26 Å away) move about 0.15 Å inwards. At a charge of −2, its 2 nearest Sc (at first 2.07 Å away) move by under 0.05 Å on average, and its 2 nearest In (at first 2.26 Å away) move about 0.2 Å inwards.", "These energies put the crystal 45 meV per atom above its competing phases of other formulas, so it is taken as level with them, which narrows the chemical potentials' range or fixes them.", "At a charge of +1 the defect can capture a hole from the valence-band top, which frees 3.07 eV. The atoms then move, by 2.9 amu^½ Å in mass-weighted distance, and give 1.07 eV to phonons, so the emission peaks at 2.00 eV. Of that relaxation, 0.26 eV is the correction for the cell's size, mostly for the ions' polarisation beyond it. The motion and its forces are only those within the cell. By the forces that set off that motion, the phonons' mean energy is 52 meV, and so the Huang–Rhys factor is 20. That makes the band 0.56 eV wide at half its height in the cold, and 0.64 eV at 300 K. The two states' parabolas cross 0.93 eV up, which is the classical barrier to capture without light. Any error in HSE06's gap passes into these energies. Stiff modes rule the phonons' mean energy, so the Huang–Rhys factor is a lower bound. The hole is taken from its band's edge, though by this method it first traps itself in this crystal, by 0.41 eV, which would lower the zero-phonon line by as much. In our tests in GaN, this method's emission peaks were 0.15 to 0.9 eV too low.", "O₂ is taken as no richer than at 1000 K and 1 bar, and all else is at 0 K. With the Fermi level less than 1.82 eV above the valence-band top its energy is below zero, so it would form until it had pushed the Fermi level back.", "The charge −1 is stable by only 0.01 eV, which is within this method's error, so it may not be stable at all. HSE06 often makes so wide a gap too narrow, by a few tenths of an eV or, in the widest, by over 2 eV, so levels may lie further from one edge or both than is given, and one just inside the true gap may be missed. The edges' error also passes into the formation energies of charged states, and of those with a shallow or localised carrier."]}, "run_times": {"this_property": ["Our DFT code, r²SCAN single point (30 atoms, 36 k-points): 14 s on 4 vCPUs (Intel Xeon).", "Our DFT code, HSE06 single point (30 atoms, 36 k-points): 87 s on 16 vCPUs (AMD EPYC).", "Our DFT code, r²SCAN single point with band energies (30 atoms, 72 k-points, bands at 4 k-points): 19 s on 4 vCPUs (AMD EPYC).", "Our DFT code, r²SCAN DFPT Γ-point phonons, permittivity and Born charges with their ground state (30 atoms, 36 k-points, further k-points of its own for the field's response): 64 s on 16 vCPUs (AMD EPYC).", "pydefect, finite-size charge corrections, 16 runs: 2 to 3 s each on 4 vCPUs (Intel Xeon), summing to 33 s.", "Its runs, timed or not, include those on the perfect crystal, and any on an element, but not those behind its hull of competing phases."]}}